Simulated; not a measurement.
{"formula": "TiV2O4", "space_group": "Fd-3m", "property": "vacancy", "of": {"defect": "V vacancy", "charge": 0}, "method": {"name": "r²SCAN+U (U = 1.4 eV on Ti and 1 eV on V) supercell, relaxed in a fixed cell", "program": "dft", "known_error": ""}, "notes": ["It is in an antiferromagnetic supercell of 112 atoms that repeats every 12.0 Å.", "With a U, the energy of elemental V has a shift that is fitted to measured formation enthalpies.", "In the compound the chemical potential of V is at most its element's, and wherever it is lower, the vacancy costs less by as much.", "Only the neutral defect was calculated, though in a crystal with a gap a charged one may cost less.", "The remaining notes are on the crystal's structure and ground state.", "In our tests on oxides, the gap in r²SCAN with a U missed measured ones by 0.5 eV on average, and was about as often too wide as too narrow.", "r²SCAN+U can choose the wrong magnetic order, or give one to a crystal that really has none."], "caution": "The crystal's structure or ground state is in some doubt; see the notes after the results.", "structure": {"origin_choice": 2, "cell": {"a": 8.521}, "sites": [["Ti", "8a", 0.125, 0.125, 0.125], ["V", "16d", 0.5, 0.5, 0.5], ["O", "32e", 0.2502, 0.2502, 0.2502]], "relaxed_in": "r²SCAN+U (U = 1.4 eV on Ti and 1 eV on V)", "starting_structure": "a calculated one from the Open Quantum Materials Database"}, "values": {"formation_energy_with_its_atom_put_in_its_element_eV": 1.54, "element_as": "V's fitted energy", "change_of_net_moment_muB": 1.0}, "ground_state": {"method": "r²SCAN+U", "program": "dft", "energy_above_hull_meV_per_atom": 0, "magnetic_order": "antiferromagnetic"}, "notes_on_the_results": {"notes": ["Relaxing moves the nearest atoms: 6 O by 0.14 Å outwards on average.", "The crystal's gap in r²SCAN+U is 1.32 eV, and the vacancy leaves 2.0 empty states about 0.2 eV above the valence band.", "If V's charge in the crystal is +2, as was assumed, its vacancy leaves two holes. A U can hold them on single atoms, so relaxations were started with them on chosen atoms, and with none chosen. In the lowest, they go partly to 4 V at 3.0 Å from the empty site. The moment within those atoms' spheres is 1.8 μB, against 2.1 in the crystal. Every start ended in that state. No start put a lone hole on a single anion. Other placements may be lower.", "A learned potential (PET-OMat) gave DFT its first guess, and found no other low minimum by pushing the atoms around this vacancy. Five further starting structures for DFT had a new bond or two between the vacancy's anions, or one anion moved into the empty site. Those gave no clearly lower form.", "The remaining notes are on the crystal's structure and ground state.", "In its magnetic order, a distortion strains the crystal by up to 0.4% and shifts atoms by up to 0.03 Å, which is averaged out in the structure that is given."]}, "run_times": {"this_property": ["The learned potential PET-OMat, relaxations of a supercell with a vacancy (111 atoms, 1 defect position): 1.8 min on 16 vCPUs (AMD EPYC).", "r²SCAN+U relaxation in a fixed cell, 19 runs (2×2×2 k-mesh, spin-polarised): from 2.0 min (112 atoms, 5 steps) to 24 min (111 atoms, 33 steps) on 16 vCPUs (AMD EPYC), summing to 3.3 h.", "r²SCAN+U single point, 2 runs (28 atoms, spin-polarised): 32 s (32 k-points) and 40 s (64 k-points) on 4 vCPUs (AMD EPYC).", "r²SCAN+U single point (111 atoms, 16 k-points, spin-polarised): 3.2 min on 16 vCPUs (AMD EPYC).", "Together these used 55 vCPU-hours.", "Its runs, timed or not, include those on the perfect crystal, but not any shared ones behind its element's energy."]}}